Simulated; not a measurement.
{"formula": "Ba2BiInO6", "space_group": "Fm-3m", "property": "Seebeck coefficient against doping and temperature", "of": {"carriers": "holes"}, "method": {"name": "Boltzmann equation at a constant relaxation time, on r²SCAN's bands with spin–orbit coupling", "program": "The DFT code and BoltzTraP2 26.3.1", "known_error": "In our tests on six undoped semimetals at 300 K, it had the wrong sign in four, and missed the measured coefficients by 9 to 177 μV/K. In later tests with the DFT code on ScAs and WSi₂, whose bands overlap by over 1 eV, it had the right signs, and missed their small coefficients by up to 7 μV/K. In our tests on 18 doped crystals with gaps under 1 eV in r²SCAN, it missed 76 measured coefficients by 24 μV/K in the median, and nine in ten by under 100."}, "notes": ["BoltzTraP2 interpolated the bands from 82 k-points that symmetry leaves distinct, and misses further points near the edges by about 2 meV.", "The undoped values hang on the gap, and the coefficient above all on the assumption that electrons and holes have the same relaxation time.", "Each mass is that of one parabolic band with as many holes and the same conductivity or Seebeck coefficient. Those are of the holes alone, and count the undoped crystal's own among them.", "While one sign of carrier conducts, the coefficient depends on how the relaxation time changes with energy, and not on its length. The second set of values has scattering in proportion to the density of states, which in doped crystals missed measurements by more, nearly always falling short, and sometimes had the wrong sign.", "Doping only moves the Fermi level in the static crystal's bands, which is crude at 10²¹ per cm³. Phonon drag and polarons are left out, and whether the crystal can be so doped or so heated isn't calculated.", "The remaining notes are on the crystal's structure and ground state.", "The ground state's two gaps alone don't show whether spin–orbit coupling has inverted the bands.", "The gap of an oxide of Zn, Cd, In or tetravalent Sn in r²SCAN is often half the real one."], "caution": "Some of these results are doubtful; see the notes after them.", "values": {"net_doping_per_cm3": [1e+18, 1e+19, 1e+20, 1e+21], "seebeck_coefficient_microvolt_per_K": {"300 K": [-116, 181, 346, 171], "600 K": [-81, -61, 204, 241], "900 K": [-73, -66, 35, 252]}, "seebeck_coefficient_with_scattering_by_density_of_states_microvolt_per_K": {"300 K": [-140, -224, -287, 96], "600 K": [-74, -86, -155, -218], "900 K": [-59, -63, -94, -195]}, "conductivity_over_relaxation_time_1e18_per_ohm_m_s": {"300 K": [0.35, 0.24, 1.3, 12], "600 K": [2.4, 2.0, 1.8, 11], "900 K": [5.3, 5.0, 3.9, 11]}, "undoped_seebeck_coefficient_microvolt_per_K": {"300 K": -129, "600 K": -82, "900 K": -73}, "undoped_seebeck_coefficient_with_scattering_by_density_of_states_microvolt_per_K": {"300 K": -125, "600 K": -73, "900 K": -59}, "undoped_conductivity_over_relaxation_time_1e18_per_ohm_m_s": {"300 K": 0.42, "600 K": 2.4, "900 K": 5.3}, "undoped_carriers_of_each_sign_per_cm3": {"300 K": 1.7e+18, "600 K": 1.2e+19, "900 K": 3.2e+19}, "fermi_level_below_the_valence_band_top_eV": {"300 K": [-0.13, -0.09, -0.03, 0.04], "600 K": [-0.24, -0.22, -0.13, 0.0], "900 K": [-0.34, -0.33, -0.24, -0.06]}, "conductivity_mass_in_electron_masses": {"300 K": [2.2, 2.2, 2.2, 2.3], "600 K": [2.5, 2.5, 2.5, 2.5], "900 K": [2.7, 2.7, 2.7, 2.8]}, "seebeck_mass_in_electron_masses": {"300 K": [7.3, 7.3, 7.3, 7.4], "600 K": [7.1, 7.1, 7.1, 7.0], "900 K": [6.4, 6.4, 6.4, 6.3]}, "highest_power_factor_over_relaxation_time_1e10_W_per_m_K2_s": {"300 K": 35, "600 K": 65, "900 K": 68}, "doping_at_that_power_factor_per_cm3": {"300 K": 1e+21, "600 K": 1e+21, "900 K": 1e+21}, "seebeck_coefficient_at_that_power_factor_microvolt_per_K": {"300 K": 171, "600 K": 241, "900 K": 252}, "gap_of_these_bands_eV": 0.11}, "structure": {"cell": {"a": 8.463}, "sites": [["Ba", "8c", 0.25, 0.25, 0.25], ["Bi", "4a", 0, 0, 0], ["In", "4b", 0.5, 0.5, 0.5], ["O", "24e", 0.247, 0, 0]], "relaxed_in": "r²SCAN", "starting_structure": "a calculated one from the Materials Cloud three-dimensional crystals database, as copied in the data set Massive Atomic Diversity"}, "ground_state": {"method": "r²SCAN", "program": "dft", "energy_above_hull_meV_per_atom": 0, "magnetic_order": "none"}, "notes_on_the_results": {"notes": ["The undoped crystal's own electrons and holes change the coefficient by 10 μV/K or more up to 10¹⁹ per cm³ at 300 K, up to 10²⁰ at 600 K and up to 10²¹ at 900 K, and the second set's often at heavier doping and lower temperature too. Those values, of which some even have their sign reversed, hang on the gap, and on giving electrons and holes the same relaxation time. r²SCAN usually makes a gap too narrow. HSE06 gives these bands a gap of 0.89 eV.", "The bands have a gap of 0.11 eV, against a gap of 0.08 eV without spin–orbit coupling. A narrow gap or an overlap can change much with the method, and these results with it.", "Within 0.3 eV of their top, the valence bands have maxima at Γ (one valley, shared by 2 bands), at Γ (one valley, 0.02 eV lower) and at Γ (one valley, shared by 2 bands, 0.15 eV lower).", "The highest power factor is sought among the dopings of 10¹⁷ to 10²¹ per cm³ that give the coefficient the carriers' own sign, and leave the Fermi level within 0.5 eV of the gap. At 300, 600 and 900 K it is still rising at one of those limits."]}, "run_times": {"this_property": ["r²SCAN+SOC single point with band energies, 4 runs (10 atoms, 7×7×7 k-mesh): from 9 s (bands at 2 k-points) to 15 s (bands at 76 k-points) on 16 vCPUs (AMD EPYC), summing to 44 s.", "BoltzTraP2, band interpolation and Boltzmann transport (10 atoms, 12 bands, 82 irreducible k-points): 12 s on 4 vCPUs (Intel Xeon).", "BoltzTraP2, band interpolation and search for valleys (10 atoms, 12 bands, 82 irreducible k-points): 13 s on 4 vCPUs (Intel Xeon).", "Together these used 13 vCPU-minutes."]}}